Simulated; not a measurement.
{"formula": "RbMgPO4", "space_group": "Pnma", "property": "infrared spectrum", "method": {"name": "r²SCAN, from the harmonic vibrations at Γ and the Born charges", "program": "dft", "known_error": "In our tests of r²SCAN on 200 measured infrared and Raman lines of 41 crystals, half of the frequencies were within 1.6% and nine in ten within 7%, soft ones worst, but no intensity was compared with a measurement."}, "notes": ["By symmetry, the optical modes are 13Ag + 8B1g + 13B2g + 8B3g, seen in Raman spectra alone; 12B1u + 7B2u + 12B3u, seen in infrared spectra alone; and 8Au, seen in neither.", "Only a few kinds of bond are examined in naming a mode's motion, so it may also stretch others.", "The lines are at their harmonic, transverse frequencies, and a negative one is imaginary. Stability away from Γ wasn't calculated. Intensities are areas, averaged over directions and for a mole of the formula as it's written. A relative one has the largest as 100, and is null where symmetry forbids the line. Brackets give the direction of the field that is absorbed. Only the main shares of the kinetic energy are given.", "The remaining notes are on the crystal's structure and ground state.", "A real form can lie above another if it is made at high pressure or temperature. DFT can also misrank two forms, as r²SCAN puts rutile above anatase, and hcp Co above bcc.", "The gap in r²SCAN is typically 20 to 30% too narrow, by our tests."], "caution": "Some of these results are doubtful; see the notes after them.", "structure": {"cell": {"a": 8.652, "b": 5.536, "c": 9.628}, "sites": [["Rb", "4c", 0.0269, 0.25, 0.1825], ["Mg", "4c", 0.33, 0.25, 0.8971], ["P", "4c", 0.2232, 0.25, 0.56], ["O", "4c", 0.0487, 0.25, 0.5812], ["O", "4c", 0.3091, 0.25, 0.6992], ["O", "8d", 0.2262, 0.5247, -0.023]], "relaxed_in": "r²SCAN", "starting_structure": "a calculated one from the Materials Project"}, "values": {"infrared_active_lines": 31, "strongest_line_cm-1": null, "as_calculated_for_the_unstable_structure": {"strongest_line_cm-1": 1029, "its_intensity_km_per_mol": 814, "total_intensity_km_per_mol": 3676, "highest_polar_longitudinal_frequency_cm-1": 1196, "lines": [{"frequency_cm-1": -41, "symmetry": "B3g", "relative_intensity": null, "raman_active": true, "kinetic_energy": "O 88%", "motion": "turns PO₄ groups"}, {"frequency_cm-1": -32, "symmetry": "B2u (∥ b)", "relative_intensity": 0, "raman_active": false, "kinetic_energy": "O 99%", "motion": "turns PO₄ groups"}, {"frequency_cm-1": 11, "symmetry": "Au", "relative_intensity": null, "raman_active": false, "kinetic_energy": "O 48%, Rb 34%"}, {"frequency_cm-1": 14, "symmetry": "B2g", "relative_intensity": null, "raman_active": true, "kinetic_energy": "O 82%", "motion": "turns PO₄ groups"}, {"frequency_cm-1": 38, "symmetry": "Ag", "relative_intensity": null, "raman_active": true, "kinetic_energy": "Rb 53%, O 32%"}, {"frequency_cm-1": 53, "symmetry": "B3u (∥ a)", "relative_intensity": 0, "raman_active": false, "kinetic_energy": "Rb 96%"}, {"frequency_cm-1": 57, "symmetry": "B1u (∥ c)", "relative_intensity": 2, "raman_active": false, "kinetic_energy": "Rb 62%, O 26%"}, {"frequency_cm-1": 60, "symmetry": "B1g", "relative_intensity": null, "raman_active": true, "kinetic_energy": "Rb 78%, O 16%"}, {"frequency_cm-1": 60, "symmetry": "B3g", "relative_intensity": null, "raman_active": true, "kinetic_energy": "Rb 72%, O 22%"}, {"frequency_cm-1": 66, "symmetry": "B1u (∥ c)", "relative_intensity": 2, "raman_active": false, "kinetic_energy": "O 56%, Rb 32%"}, {"frequency_cm-1": 68, "symmetry": "B2u (∥ b)", "relative_intensity": 7, "raman_active": false, "kinetic_energy": "Rb 50%, O 38%"}, {"frequency_cm-1": 71, "symmetry": "B2g", "relative_intensity": null, "raman_active": true, "kinetic_energy": "Rb 95%"}, {"frequency_cm-1": 72, "symmetry": "Au", "relative_intensity": null, "raman_active": false, "kinetic_energy": "Rb 65%, O 24%"}, {"frequency_cm-1": 75, "symmetry": "B1g", "relative_intensity": null, "raman_active": true, "kinetic_energy": "O 67%, Rb 20%"}, {"frequency_cm-1": 75, "symmetry": "Ag", "relative_intensity": null, "raman_active": true, "kinetic_energy": "Rb 61%, O 27%"}, {"frequency_cm-1": 77, "symmetry": "Ag", "relative_intensity": null, "raman_active": true, "kinetic_energy": "Rb 83%"}, {"frequency_cm-1": 89, "symmetry": "B2g", "relative_intensity": null, "raman_active": true, "kinetic_energy": "Rb 95%"}, {"frequency_cm-1": 94, "symmetry": "B3u (∥ a)", "relative_intensity": 4, "raman_active": false, "kinetic_energy": "Rb 57%, O 25%"}, {"frequency_cm-1": 99, "symmetry": "B1u (∥ c)", "relative_intensity": 0, "raman_active": false, "kinetic_energy": "O 54%, Rb 33%"}, {"frequency_cm-1": 100, "symmetry": "B3g", "relative_intensity": null, "raman_active": true, "kinetic_energy": "O 46%, P 21%, Mg 17%", "motion": "shifts PO₄ groups"}, {"frequency_cm-1": 105, "symmetry": "Au", "relative_intensity": null, "raman_active": false, "kinetic_energy": "O 95%", "motion": "turns PO₄ groups"}, {"frequency_cm-1": 113, "symmetry": "B1g", "relative_intensity": null, "raman_active": true, "kinetic_energy": "O 88%", "motion": "turns PO₄ groups"}, {"frequency_cm-1": 113, "symmetry": "B3g", "relative_intensity": null, "raman_active": true, "kinetic_energy": "O 87%", "motion": "turns PO₄ groups"}, {"frequency_cm-1": 132, "symmetry": "Ag", "relative_intensity": null, "raman_active": true, "kinetic_energy": "O 73%, P 19%", "motion": "shifts PO₄ groups"}, {"frequency_cm-1": 136, "symmetry": "B2u (∥ b)", "relative_intensity": 0, "raman_active": false, "kinetic_energy": "O 78%", "motion": "turns PO₄ groups"}, {"frequency_cm-1": 138, "symmetry": "B1u (∥ c)", "relative_intensity": 0, "raman_active": false, "kinetic_energy": "O 40%, Rb 31%, P 17%"}, {"frequency_cm-1": 143, "symmetry": "B3u (∥ a)", "relative_intensity": 0, "raman_active": false, "kinetic_energy": "O 89%", "motion": "turns PO₄ groups"}, {"frequency_cm-1": 168, "symmetry": "B1g", "relative_intensity": null, "raman_active": true, "kinetic_energy": "O 72%, P 15%"}, {"frequency_cm-1": 173, "symmetry": "Au", "relative_intensity": null, "raman_active": false, "kinetic_energy": "O 79%, Mg 15%", "motion": "turns PO₄ groups"}, {"frequency_cm-1": 185, "symmetry": "Ag", "relative_intensity": null, "raman_active": true, "kinetic_energy": "O 56%, P 31%", "motion": "shifts PO₄ groups"}, {"frequency_cm-1": 187, "symmetry": "B2g", "relative_intensity": null, "raman_active": true, "kinetic_energy": "O 57%, P 29%", "motion": "shifts PO₄ groups"}, {"frequency_cm-1": 245, "symmetry": "B3u (∥ a)", "relative_intensity": 2, "raman_active": false, "kinetic_energy": "O 64%, P 27%", "motion": "shifts PO₄ groups"}, {"frequency_cm-1": 270, "symmetry": "B2g", "relative_intensity": null, "raman_active": true, "kinetic_energy": "O 75%, P 24%", "motion": "shifts PO₄ groups"}, {"frequency_cm-1": 340, "symmetry": "B3u (∥ a)", "relative_intensity": 7, "raman_active": false, "kinetic_energy": "Mg 59%, O 41%"}, {"frequency_cm-1": 340, "symmetry": "Au", "relative_intensity": null, "raman_active": false, "kinetic_energy": "O 65%, Mg 34%", "motion": "bends PO₄ groups"}, {"frequency_cm-1": 346, "symmetry": "B2g", "relative_intensity": null, "raman_active": true, "kinetic_energy": "Mg 76%, O 21%"}, {"frequency_cm-1": 348, "symmetry": "Ag", "relative_intensity": null, "raman_active": true, "kinetic_energy": "Mg 71%, O 29%"}, {"frequency_cm-1": 352, "symmetry": "B1g", "relative_intensity": null, "raman_active": true, "kinetic_energy": "O 62%, Mg 38%"}, {"frequency_cm-1": 358, "symmetry": "B2u (∥ b)", "relative_intensity": 15, "raman_active": false, "kinetic_energy": "O 68%, Mg 31%", "motion": "bends PO₄ groups"}, {"frequency_cm-1": 370, "symmetry": "B2g", "relative_intensity": null, "raman_active": true, "kinetic_energy": "Mg 57%, O 39%"}, {"frequency_cm-1": 372, "symmetry": "B3g", "relative_intensity": null, "raman_active": true, "kinetic_energy": "O 65%, Mg 35%", "motion": "bends PO₄ groups"}, {"frequency_cm-1": 378, "symmetry": "B1u (∥ c)", "relative_intensity": 13, "raman_active": false, "kinetic_energy": "O 72%, Mg 27%", "motion": "bends PO₄ groups"}, {"frequency_cm-1": 380, "symmetry": "Ag", "relative_intensity": null, "raman_active": true, "kinetic_energy": "O 71%, Mg 29%", "motion": "bends PO₄ groups"}, {"frequency_cm-1": 383, "symmetry": "B1u (∥ c)", "relative_intensity": 14, "raman_active": false, "kinetic_energy": "Mg 67%, O 31%"}, {"frequency_cm-1": 398, "symmetry": "B3u (∥ a)", "relative_intensity": 0, "raman_active": false, "kinetic_energy": "O 68%, Mg 30%", "motion": "bends PO₄ groups"}, {"frequency_cm-1": 434, "symmetry": "B2g", "relative_intensity": null, "raman_active": true, "kinetic_energy": "O 76%, Mg 24%", "motion": "bends PO₄ groups"}, {"frequency_cm-1": 434, "symmetry": "Ag", "relative_intensity": null, "raman_active": true, "kinetic_energy": "O 68%, Mg 28%", "motion": "bends PO₄ groups"}, {"frequency_cm-1": 449, "symmetry": "B3u (∥ a)", "relative_intensity": 20, "raman_active": false, "kinetic_energy": "Mg 65%, O 30%", "motion": "stretches Mg–O"}, {"frequency_cm-1": 458, "symmetry": "Au", "relative_intensity": null, "raman_active": false, "kinetic_energy": "O 79%, Mg 18%", "motion": "bends PO₄ groups"}, {"frequency_cm-1": 460, "symmetry": "B2u (∥ b)", "relative_intensity": 24, "raman_active": false, "kinetic_energy": "O 77%, Mg 21%", "motion": "bends PO₄ groups"}, {"frequency_cm-1": 471, "symmetry": "B1g", "relative_intensity": null, "raman_active": true, "kinetic_energy": "O 83%, Mg 15%", "motion": "bends PO₄ groups"}, {"frequency_cm-1": 472, "symmetry": "B1u (∥ c)", "relative_intensity": 12, "raman_active": false, "kinetic_energy": "O 54%, Mg 43%"}, {"frequency_cm-1": 472, "symmetry": "B3g", "relative_intensity": null, "raman_active": true, "kinetic_energy": "O 82%, Mg 16%", "motion": "bends PO₄ groups"}, {"frequency_cm-1": 575, "symmetry": "B2g", "relative_intensity": null, "raman_active": true, "kinetic_energy": "O 60%, P 33%", "motion": "bends PO₄ groups"}, {"frequency_cm-1": 581, "symmetry": "B2u (∥ b)", "relative_intensity": 0, "raman_active": false, "kinetic_energy": "O 49%, P 31%, Mg 20%", "motion": "bends PO₄ groups"}, {"frequency_cm-1": 583, "symmetry": "Au", "relative_intensity": null, "raman_active": false, "kinetic_energy": "O 50%, P 30%, Mg 21%", "motion": "bends PO₄ groups"}, {"frequency_cm-1": 585, "symmetry": "B3g", "relative_intensity": null, "raman_active": true, "kinetic_energy": "O 50%, P 30%, Mg 20%", "motion": "bends PO₄ groups"}, {"frequency_cm-1": 587, "symmetry": "B3u (∥ a)", "relative_intensity": 2, "raman_active": false, "kinetic_energy": "O 68%, P 28%", "motion": "bends PO₄ groups"}, {"frequency_cm-1": 587, "symmetry": "B1g", "relative_intensity": null, "raman_active": true, "kinetic_energy": "O 51%, P 29%, Mg 20%", "motion": "bends PO₄ groups"}, {"frequency_cm-1": 593, "symmetry": "Ag", "relative_intensity": null, "raman_active": true, "kinetic_energy": "O 47%, P 34%, Mg 18%", "motion": "bends PO₄ groups"}, {"frequency_cm-1": 594, "symmetry": "B1u (∥ c)", "relative_intensity": 0, "raman_active": false, "kinetic_energy": "O 45%, P 35%, Mg 20%", "motion": "bends PO₄ groups"}, {"frequency_cm-1": 620, "symmetry": "B1u (∥ c)", "relative_intensity": 0, "raman_active": false, "kinetic_energy": "O 65%, P 34%", "motion": "bends PO₄ groups"}, {"frequency_cm-1": 634, "symmetry": "B3u (∥ a)", "relative_intensity": 13, "raman_active": false, "kinetic_energy": "O 59%, P 32%", "motion": "bends PO₄ groups"}, {"frequency_cm-1": 670, "symmetry": "Ag", "relative_intensity": null, "raman_active": true, "kinetic_energy": "O 58%, P 26%, Mg 16%", "motion": "bends PO₄ groups"}, {"frequency_cm-1": 688, "symmetry": "B2g", "relative_intensity": null, "raman_active": true, "kinetic_energy": "O 60%, P 21%, Mg 19%", "motion": "bends PO₄ groups"}, {"frequency_cm-1": 1013, "symmetry": "Ag", "relative_intensity": null, "raman_active": true, "kinetic_energy": "O 92%", "motion": "stretches P–O"}, {"frequency_cm-1": 1019, "symmetry": "B1u (∥ c)", "relative_intensity": 15, "raman_active": false, "kinetic_energy": "O 90%", "motion": "stretches P–O"}, {"frequency_cm-1": 1023, "symmetry": "B2g", "relative_intensity": null, "raman_active": true, "kinetic_energy": "O 94%", "motion": "stretches P–O"}, {"frequency_cm-1": 1028, "symmetry": "B3u (∥ a)", "relative_intensity": 1, "raman_active": false, "kinetic_energy": "O 94%", "motion": "stretches P–O symmetrically"}, {"frequency_cm-1": 1029, "symmetry": "B2u (∥ b)", "relative_intensity": 100, "raman_active": false, "kinetic_energy": "O 60%, P 40%", "motion": "stretches P–O antisymmetrically"}, {"frequency_cm-1": 1031, "symmetry": "Au", "relative_intensity": null, "raman_active": false, "kinetic_energy": "O 60%, P 40%", "motion": "stretches P–O antisymmetrically"}, {"frequency_cm-1": 1031, "symmetry": "B3g", "relative_intensity": null, "raman_active": true, "kinetic_energy": "O 60%, P 40%", "motion": "stretches P–O antisymmetrically"}, {"frequency_cm-1": 1033, "symmetry": "B1g", "relative_intensity": null, "raman_active": true, "kinetic_energy": "O 60%, P 40%", "motion": "stretches P–O antisymmetrically"}, {"frequency_cm-1": 1073, "symmetry": "B1u (∥ c)", "relative_intensity": 89, "raman_active": false, "kinetic_energy": "O 69%, P 31%", "motion": "stretches P–O antisymmetrically"}, {"frequency_cm-1": 1074, "symmetry": "Ag", "relative_intensity": null, "raman_active": true, "kinetic_energy": "O 68%, P 32%", "motion": "stretches P–O antisymmetrically"}, {"frequency_cm-1": 1097, "symmetry": "B3u (∥ a)", "relative_intensity": 86, "raman_active": false, "kinetic_energy": "O 64%, P 36%", "motion": "stretches P–O antisymmetrically"}, {"frequency_cm-1": 1105, "symmetry": "B2g", "relative_intensity": null, "raman_active": true, "kinetic_energy": "O 65%, P 34%", "motion": "stretches P–O antisymmetrically"}, {"frequency_cm-1": 1122, "symmetry": "Ag", "relative_intensity": null, "raman_active": true, "kinetic_energy": "O 64%, P 36%", "motion": "stretches P–O antisymmetrically"}, {"frequency_cm-1": 1156, "symmetry": "B3u (∥ a)", "relative_intensity": 20, "raman_active": false, "kinetic_energy": "O 65%, P 35%", "motion": "stretches P–O antisymmetrically"}, {"frequency_cm-1": 1156, "symmetry": "B1u (∥ c)", "relative_intensity": 0, "raman_active": false, "kinetic_energy": "O 66%, P 34%", "motion": "stretches P–O antisymmetrically"}, {"frequency_cm-1": 1168, "symmetry": "B2g", "relative_intensity": null, "raman_active": true, "kinetic_energy": "O 63%, P 37%", "motion": "stretches P–O antisymmetrically"}]}}, "ground_state": {"method": "r²SCAN", "program": "dft", "energy_above_hull_meV_per_atom": 13, "magnetic_order": "none"}, "notes_on_the_results": {"notes": ["The second strongest line, at 1073 cm⁻¹, is 89% as strong as the strongest, so a small error could make them change places. No line or strength counts as a value, since the structure is unstable.", "The Born charges, as means over directions and each element's atoms, are 1.22 for Rb, 2.00 for Mg, 3.21 for P and −1.61 for O. A line's dipole needn't follow from the mean Born charges, since their principal values run from −2.58 to −1.09 for O.", "An imaginary frequency means that in r²SCAN the crystal would distort along that vibration. Moving the atoms along the vibration at 41i cm⁻¹ would lower the space group to P2_1/c.", "The remaining notes are on the crystal's structure and ground state.", "The crystal's relaxation moved far from the starting structure.", "The crystal lies 13 meV per atom above another structure of this formula, one from the Materials Project in space group Pna2_1."]}, "run_times": {"this_property": ["r²SCAN DFPT Γ-point phonons, permittivity and Born charges with their ground state (28 atoms, 24 k-points, further k-points of its own for the field's response): 48 s on 16 vCPUs (AMD EPYC)."]}}